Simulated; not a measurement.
{"formula": "PdSeO4", "space_group": "C2/c", "property": "point defect", "of": {"defect": "interstitial Li"}, "method": {"name": "r²SCAN supercell at one k-point, searched from several starting structures in PBEsol, corrected for its size, and set against HSE06's band edges", "program": "VASP 6.6.1, with our DFT code for the band edges and the permittivity, and pydefect 0.10.1 for the correction", "known_error": "This sort of defect wasn't checked systematically, but donors' levels deeper than 0.1 eV were 0.4 eV from measured ones on average, and anion vacancies' 0.6 eV; formation energies were 0.5 eV off for Schottky and Frenkel pairs, nearly all in halides, and a like calculation of neutral oxygen vacancies was 0.8 eV off."}, "notes": ["Charges from +1 to −3 were calculated, in a supercell of 48 atoms whose images lie 9.9 Å apart. There, at one mean-value k-point, away from Γ, VASP relaxed eleven defect structures with PBEsol, and then, with r²SCAN, the best at each charge that the defect held. A relaxation stops, often at its first step in the second functional, once it is predicted to gain under 4 meV more in the first or 8 meV in the second, and that gain is counted. One that runs out of steps may have up to 50 meV left. The size correction (after Kumagai and Oba) uses a static permittivity of 4.9 to 6.6 by axis.", "Only its likeliest places were calculated, so a lower one may have been missed. Only the nearest neighbours are listed, so longer bonds may be left out.", "The remaining notes are on the crystal's structure and ground state.", "In our tests on compounds of Rh, Ir, Pd, Pt or Au with oxygen or a halogen, the gap in r²SCAN was typically 30 to 50% narrower than HSE06's, which may itself be too wide."], "caution": "Some of these results are doubtful; see the notes after them.", "values": {"stable_charges": null, "transition_levels": null, "formation_energy_with_fermi_level_at_valence_band_top_eV": null, "formation_energy_with_fermi_level_in_mid_gap_eV": null}, "structure": {"cell": {"a": 7.961, "b": 5.883, "c": 7.925, "beta": 96.81}, "sites": [["Pd", "4c", 0.25, 0.25, 0], ["Se", "4e", 0, 0.0712, 0.25], ["O", "8f", 0.0186, 0.2311, 0.0799], ["O", "8f", 0.1766, 0.0809, 0.7827]], "relaxed_in": "r²SCAN", "starting_structure": "a calculated one from the Materials Project"}, "ground_state": {"method": "r²SCAN", "program": "our DFT code", "energy_above_hull_meV_per_atom": 77, "magnetic_order": "none"}, "notes_on_the_results": {"notes": ["The band edges are HSE06's, by our DFT code, 3.3 eV apart. Aligned by the mean electrostatic potential, HSE06's valence-band top lies 0.95 eV below r²SCAN's, and its conduction-band bottom 0.72 eV above r²SCAN's, whose gap is 1.63 eV with the supercell's settings. Unless it is said below, a deep level stays put while those edges move, so its depth changes by that edge's shift.", "The defect's levels aren't settled, since at a charge of −3 the whole cell rearranged. Started from the same rearrangement, the perfect supercell gains nothing that matters in PBEsol, so the rearrangement is the defect's own, and reaches too far for this cell.", "The study goes on without counting those runs of the defect, so none of the numbers below is settled. That leaves no calculated state at a charge of −3, though one there may be stable. It may lie far lower, so any formation energy below may be far too high, and any charge beyond those that were calculated is a guess. As the Fermi level rises through the gap, the defect's charge goes from +1 to 0, then −2. (+1/0) lies 2.06 eV above the valence-band top and 1.24 eV below the conduction-band bottom. (0/−2) lies 3.00 eV above the valence-band top and 0.30 eV below the conduction-band bottom. It takes more than one electron at once (negative U), and there the charge −1 lies 0.31 eV higher. At a charge of −2 the electron has a wide orbital made of the band's own states, so that electron's energy is counted from the conduction-band bottom, and moves with it from r²SCAN to HSE06. A missing state could only deepen the donor level.", "At a charge of +1, it has 4 O at 2.03 to 2.13 Å. At a charge of 0, with one unpaired electron and 68% of the atoms' spin on two O, it has 4 O at 1.94 to 2.31 Å. At a charge of −2, with one unpaired electron and 62% of the atoms' spin on two Pd, it has 3 O at 1.86 to 2.15 Å, and 2 O atoms have moved 0.6 to 0.7 Å off their sites.", "Formation energy, not settled: 1.31 eV with the Fermi level in mid-gap (−0.35 eV at the valence-band top and 1.11 eV at the conduction-band bottom), with a chemical potential, counted from the element at 0 K, of −4.14 eV for Li, in equilibrium with solid PdO₂ (structure by analogy), solid Pd(SeO₃)₂ (structure by analogy), solid Pd₂O₃ from OQMD and solid Li₂SeO₄ from the Materials Project. By these energies the crystal can't form from O₂ at 1000 K and 1 bar (−1.10 eV for O), so, of the growths that its competing phases allow, the one that needs the least of that gas is taken, whether or not it is the best. Where the energy is below zero, the defect would form until it had moved the Fermi level. These energies put the crystal 77 meV per atom above its competing phases of other formulas, so it is taken as level with them, which narrows the chemical potentials' range or fixes them.", "At a charge of 0 the defect can capture a hole from the valence-band top, which frees 2.06 eV. Its luminescence isn't settled, since with the atoms held the charge of +1 didn't stay on the defect, so these numbers are only for information. The atoms then rearrange, by 12.9 amu^½ Å in mass-weighted distance, and give 1.28 eV to phonons, so the emission peaks at 0.79 eV. Of that relaxation, 0.05 eV is the correction for the cell's size, mostly for the ions' polarisation beyond it. The motion and its forces are only those within the cell. An atom moves by 1.5 Å or more, so that distance is too long if a like site lies nearer. By the forces that set off that motion, the phonons' mean energy is 23 meV, and so the Huang–Rhys factor is 56. That makes the band 0.40 eV wide at half its height in the cold, and 0.62 eV at 300 K. The two states' parabolas cross 0.12 eV up, which is the classical barrier to capture without light. Any error in HSE06's gap passes into these energies.", "At a charge of −3 at least one starting structure didn't settle, or rearranged the whole cell, and is left out. This method has missed carriers that trap themselves on low-spin Co in its oxides, so it may miss one on Pd here, and a level near a band edge may in truth be deeper. At a charge of −2 the defect has more electrons than its kind usually holds. The extra electrons may be trapped on the host's atoms beside it, and no run shows whether they would be lower if trapped far away.", "These further numbers aren't settled. A state at a charge of −3 isn't counted, since the whole cell rearranged. If it is counted, then by r²SCAN's own states, at +1, 0, −1, −2 and −3, (0/−3) lies 0.50 eV below the conduction-band bottom.", "The remaining notes are on the crystal's structure and ground state.", "Learned potentials relaxed some other structures of this formula and put them higher, and DFT didn't calculate them, so one may still be lower."]}, "run_times": {"this_property": ["Our DFT code, r²SCAN single point (12 atoms, 48 k-points): 10 s on 4 vCPUs (Intel Xeon Platinum 8488C).", "Our DFT code, HSE06 single point with band energies (12 atoms, 48 k-points, bands at 6 k-points): 73 s on 16 vCPUs (AMD EPYC).", "Our DFT code, r²SCAN single point with band energies (12 atoms, 108 k-points, bands at 4 k-points): 9 s on 4 vCPUs (AMD EPYC).", "Our DFT code, r²SCAN DFPT Γ-point phonons, permittivity and Born charges with their ground state (12 atoms, 96 k-points, further k-points of its own for the field's response): 41 s on 16 vCPUs (Intel Xeon).", "pydefect, finite-size charge corrections, 15 runs: 2 to 5 s each on 4 vCPUs (AMD EPYC), summing to 40 s.", "Its runs, timed or not, include those on the perfect crystal, and any on an element, but not those behind its hull of competing phases."]}}